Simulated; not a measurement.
{"formula": "Co2CrS4", "space_group": "Imma", "property": "dielectric response", "method": {"name": "r²SCAN finite displacements for the vibrations and the Born charges, by forces and Berry phases, and HSE06 perturbation theory for the electronic permittivity, at 0 K, in its magnetic order", "program": "dft", "known_error": "In our tests of this method on magnetic insulators in which HSE06 gave a value, most of them with a U, the electronic permittivity was typically 5% from the measured one (12 crystals, whose mean errors reached 10%), and the static one typically 7% (15, many measured at room temperature, whose mean errors reached 21%)."}, "notes": ["Perturbation theory here doesn't take r²SCAN with spin, so the electronic permittivity is HSE06's, on the same structure.", "The indices and the reflectance, at normal incidence, hold well below the gap and above the vibrations, and the polarisability is by Clausius and Mossotti's relation. A single permittivity is a mean over directions, and the single index and the reflectance follow from the mean electronic permittivity. The principal indices are listed lowest first, and the birefringence is their spread.", "Tensors have x along a and y in the plane of a and b, and a Born tensor is that of the atom at its site's listed position, with a row for each direction of the field. An element's sites are numbered in the structure's order.", "The listed frequencies are harmonic, at Γ and transverse, with each degenerate set given once. Stability away from Γ wasn't calculated.", "The remaining notes are on the crystal's structure and ground state.", "r²SCAN's large moments can open a gap in a chalcogenide or pnictide of Fe, Co or Ni that is really a metal, as FeSe is, though a real gap may also be over twice as wide.", "r²SCAN can choose the wrong magnetic order, or give one to a crystal that really has none."], "caution": "Some of these results are doubtful; see the notes after them.", "structure": {"cell": {"a": 6.831, "b": 6.86, "c": 9.707}, "sites": [["Co", "4a", 0, 0, 0], ["Co", "4e", 0, 0.25, 0.6251], ["Cr", "4c", 0.25, 0.25, 0.25], ["S", "8h", 0, 0.0123, 0.2355], ["S", "8i", 0.2231, 0.25, 1.0045]], "relaxed_in": "r²SCAN", "starting_structure": "a calculated one from the Alexandria database"}, "values": {"static_permittivity": 11.8, "electronic_permittivity": 9.65, "ionic_permittivity": 2.17, "refractive_index": 3.11, "principal_refractive_indices": [3.055, 3.063, 3.201], "birefringence": 0.145, "reflectance_below_the_gap": 0.263, "electronic_polarisability_Å3_per_formula_unit": 20.2, "static_permittivity_tensor": [[11.2, 0, 0], [0, 13.3, 0], [0, 0, 11.0]], "electronic_permittivity_tensor": [[9.34, 0, 0], [0, 10.2, 0], [0, 0, 9.38]], "born_charges_e": [{"site": "Co1", "mean": 0.85, "tensor": [[0.17, 0, 0], [0, 1.4, 0.01], [0, -0.15, 0.98]]}, {"site": "Co2", "mean": 1.9, "tensor": [[1.82, 0, 0], [0, 2.27, 0], [0, 0, 1.61]]}, {"site": "Cr", "mean": 2.72, "tensor": [[3.0, 0, 0.59], [0, 2.76, 0], [1.06, 0, 2.41]]}, {"site": "S1", "mean": -1.52, "tensor": [[-1.49, 0, 0], [0, -1.82, 0], [0, -0.25, -1.26]]}, {"site": "S2", "mean": -1.21, "tensor": [[-1.0, 0, 0.05], [0, -1.39, 0], [-0.05, 0, -1.24]]}], "infrared_active_frequencies_cm-1": [130, 138, 147, 153, 158, 221, 251, 261, 264, 289, 315, 322, 324, 337, 343, 344, 367, 371, 383, 395], "permittivity_that_each_adds": [0.34, 0.01, 0.04, 0.09, 0.11, 0.02, 0.08, 0.0, 0.0, 0.06, 0.0, 0.04, 0.01, 0.07, 0.25, 0.4, 0.04, 0.29, 0.32, 0.0], "other_optical_frequencies_cm-1": [149, 151, 152, 153, 221, 254, 255, 263, 268, 273, 308, 315, 318, 319, 338, 356, 362, 367, 390], "highest_polar_longitudinal_frequency_cm-1": 405}, "ground_state": {"method": "r²SCAN", "program": "dft", "energy_above_hull_meV_per_atom": 35, "magnetic_order": "antiferromagnetic"}, "notes_on_the_results": {"notes": ["Of the 2.17 that the ions add to the mean permittivity, 0.40 comes from the vibration at 344 cm⁻¹ (kinetic energy 50% S and 42% Cr), 0.34 from that at 130 cm⁻¹ (65% Co and 35% S) and 0.32 from that at 383 cm⁻¹ (69% S and 21% Cr). The polar vibrations' mean frequency, weighted by what each adds and taken over inverse squares, is 222 cm⁻¹.", "The lowest optical vibration's kinetic energy is 65% Co and 35% S, and the highest one's 72% S and 22% Cr.", "Where the gap without exact exchange is narrow or closed, as it is here, HSE06's electronic permittivity can be far off.", "The structure's symmetry forbids piezoelectricity.", "For comparison, the crystal was relaxed again and calculated wholly in PBEsol, with a U of 3.32 eV on Co and 2.8 eV on Cr. Its volume there is 0.8% smaller. Its gap on the k-mesh is then 0.48 eV. That gives a mean electronic permittivity of 15.87 and a static one of 17.4, with the lowest vibration at 130 cm⁻¹. That relaxation, and any run in PBEsol with phonons or Berry phases, count in this record's times, but not in its values."]}, "run_times": {"this_property": ["r²SCAN finite-difference Γ-point phonons with their ground state (28 atoms, 96 k-points, spin-polarised): 54 min on 16 vCPUs (Intel Xeon).", "r²SCAN single point with Berry-phase polarisation, 16 runs (28 atoms, 144 k-points, spin-polarised): 54 s to 4.5 min each on 16 vCPUs, summing to 44 min.", "HSE06 single point (28 atoms, 24 k-points, spin-polarised): 2.5 min on 16 vCPUs (Intel Xeon).", "HSE06 DFPT permittivity and Born charges with their ground state (28 atoms, 24 k-points, further k-points of its own for the field's response, spin-polarised): 42 min on 32 vCPUs (Intel Xeon).", "PBEsol+U single point, 2 runs (28 atoms, 24 k-points, spin-polarised): 36 to 40 s each on 4 vCPUs (Intel Xeon).", "PBEsol+U single point, 2 runs (28 atoms, spin-polarised): 12 s (96 k-points) and 45 s (128 k-points) on 16 vCPUs.", "PBEsol+U search for the lowest filling of the orbitals (28 atoms, 8 k-points, spin-polarised, light settings): 76 s on 4 vCPUs (Intel Xeon).", "PBEsol+U relaxation (28 atoms, 36 k-points, spin-polarised, 5 steps): 29 s on 16 vCPUs (Intel Xeon).", "PBEsol+U single point with band energies, 2 runs (28 atoms, 96 k-points, spin-polarised): 28 s (bands at 80 k-points) and 64 s (bands at 47 k-points) on 16 vCPUs.", "PBEsol+U DFPT Γ-point phonons, permittivity and Born charges with their ground state (28 atoms, 96 k-points, further k-points of its own for the field's response, spin-polarised): 25 min on 16 vCPUs (Intel Xeon).", "Together these used 57 vCPU-hours."]}}